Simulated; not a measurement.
{"formula": "Zr5Co4Ni", "space_group": "P4/mmm", "property": "electric field gradients and quadrupole couplings", "method": {"name": "r²SCAN", "program": "dft", "known_error": "In our tests on 74 crystals, none a known magnet or with a U, 83 quadrupole couplings lay typically 10% from the measured ones, but small ones can be far off, and in four salts with nearly degenerate d orbitals Fe's Mössbauer splittings were mostly 1.6 to 3 times too large."}, "notes": ["The gradients are those of the magnetic state, whose order, uneven filling of the orbitals or slight distortion can give a site a gradient or an asymmetry that the structure's symmetry forbids. An NQR line leaves out the hyperfine field of that order, which would split it.", "The remaining notes are on the crystal's structure and ground state.", "r²SCAN puts the magnetic metals Cr, Fe and Co too low in energy beside many of their compounds, so one that has been made can seem unstable, most of all where that element is among its competing phases.", "r²SCAN can give a metal moments that are too large, or that the real one lacks, and can choose the wrong order."], "caution": "Some of these results are doubtful; see the notes after them.", "structure": {"cell": {"a": 3.208, "c": 16.02}, "sites": [["Zr", "1a", 0, 0, 0], ["Zr", "2g", 0, 0, 0.1999], ["Zr", "2g", 0, 0, 0.4003], ["Co", "2h", 0.5, 0.5, 0.0998], ["Co", "2h", 0.5, 0.5, 0.3006], ["Ni", "1d", 0.5, 0.5, 0.5]], "relaxed_in": "r²SCAN", "starting_structure": "a calculated one from the Materials Project"}, "values": {"sites": null}, "ground_state": {"method": "r²SCAN", "program": "dft", "energy_above_hull_meV_per_atom": 32, "magnetic_order": "antiferromagnetic"}, "notes_on_the_results": {"notes": ["The gradients are for atoms at rest. Vzz is the tensor's principal value of largest size, in 10²¹ V/m², and η its asymmetry. C_Q is the size of eQVzz/h, for ⁵⁹Co, which has spin 7/2 and Q = +420 mb (Stone, IAEA, INDC(NDS)-0833, 2021). A site's number counts its element's sites in the structure's order. None is given as a value, since a gradient at Co didn't settle.", "At Co1, Vzz = +0.018 along c and η = 0, so ⁵⁹Co has C_Q = 0.181 MHz and its highest NQR line at 0.039 MHz. A coarser mesh of k-points changes it by 138%.", "The gradient at Co2 didn't settle, since its Vzz of about −0.04 changes by 0.05 on a coarser mesh of k-points.", "By Löwdin's projections, Co1's d orbitals hold 7.76 electrons, and dxy + dx²−y² − (dxz + dyz)/2 − dz² is 0.00, with z along the axis of Vzz. These counts move charge from anions to cations, so they compare only between sites with like neighbours, and to about 0.03 electron. A positive imbalance makes Vzz more positive, but uneven p orbitals, which aren't counted, often outweigh it.", "Vzz at other sites: Zr1 +0.41, Zr2 −0.27, Zr3 +0.78, Ni −0.68. Vzz at Zr1 and Zr2 is unsure, since it changes much with the k-points.", "At another element's site that isn't called unsure, a coarser mesh of k-points may change the gradient by up to a quarter, or by 0.04 × 10²¹ V/m² where it is small."]}, "run_times": {"this_property": ["r²SCAN single point with electric field gradients, 2 runs (20 atoms, spin-polarised): 40 s (256 k-points) and 64 s (578 k-points) on 16 vCPUs (AMD EPYC).", "r²SCAN single point (20 atoms, 256 k-points, spin-polarised): 47 s on 16 vCPUs (AMD EPYC).", "Together these used 40 vCPU-minutes."]}}